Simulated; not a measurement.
{"formula": "ZrO2", "space_group": "Pca2_1", "property": "point defect", "of": {"defect": "Ta on Zr's site"}, "method": {"name": "r²SCAN supercell at one k-point, searched from several starting structures in PBEsol, relaxed in VASP, given its energies by single points in our DFT code, corrected for its size, and set against HSE06's band edges, with VASP's changes of energy in a larger supercell of 192 atoms", "program": "VASP 6.6.1 for the supercells' structures, with our DFT code for their energies, our DFT code for the band edges and the permittivity, and pydefect 0.10.1 for the correction", "known_error": "Twenty donors' levels were 0.15 eV from measured ones on average, but the seven deeper than 0.1 eV were 0.4 off and the worst 1.4; formation energies were 0.5 eV off for Schottky and Frenkel pairs, nearly all in halides, and a like calculation of neutral oxygen vacancies was 0.8 eV off; those tests had no larger supercell. All those tests but the oxygen vacancies' had VASP's energies for the supercells, and not our DFT code's. The cells weren't relaxed again in our DFT code, which would usually change the energies only slightly. A capture's relaxation and emission peak are more sensitive to that."}, "notes": ["Charges from +1 to −1 were calculated, in a supercell of 96 atoms whose images lie 10.6 Å apart. There, at one mean-value k-point, away from Γ, VASP relaxed 19 defect structures with PBEsol, and then, with r²SCAN, the best at each charge that the defect held. A relaxation stops, often at its first step in the second functional, once it is predicted to gain under 4 meV more in the first or 8 meV in the second, and that gain is counted. One that runs out of steps may have up to 50 meV left. The size correction (after Kumagai and Oba) uses a static permittivity of 22 to 28 by axis.", "Where Ta has a partly filled d or f shell, its levels are less sure, since r²SCAN misplaces such a shell.", "The remaining notes are on the crystal's structure and ground state.", "The gap in r²SCAN is typically 20 to 30% too narrow, by our tests."], "values": {"host_band_gap_eV": 5.5, "stable_charges": [1, 0, -1], "transition_levels": [{"charges": "+1/0", "above_valence_band_eV": 4.68, "below_conduction_band_eV": 0.82}, {"charges": "0/-1", "above_valence_band_eV": 4.91, "below_conduction_band_eV": 0.58}], "formation_energy_with_fermi_level_at_valence_band_top_eV": {"+1": -3.86, "0": 0.82, "-1": 5.73}, "formation_energy_with_fermi_level_in_mid_gap_eV": -1.11, "growth_for_these_energies": {"favours_the_defect": "most", "chemical_potentials_from_elements_at_0_K_eV": {"Ta": -0.11, "Zr": -2.61}, "in_equilibrium_with": ["solid Ta₄O₅ (structure by analogy)", "solid Ta₂O₅ (structure by analogy)"]}, "unpaired_electrons": {"+1": 0, "0": 1, "-1": 2}, "capture_of_a_carrier": {"charge_before": 0, "captures": "hole", "zero_phonon_line_eV": 4.68, "relaxation_energy_eV": 0.75, "mean_phonon_energy_meV": 77, "huang_rhys_factor": 9.8, "classical_barrier_to_nonradiative_capture_eV": 5.11, "emission_peak_if_radiative_eV": 3.92, "emission_width_at_300_K_eV": 0.6}}, "structure": {"cell": {"a": 5.287, "b": 5.073, "c": 5.098}, "sites": [["Zr", "4a", 0.0306, 0.2336, 0], ["O", "4a", 0.1342, 0.4323, 0.3582], ["O", "4a", 0.2294, 0.9637, 0.7512]], "relaxed_in": "r²SCAN", "starting_structure": "a calculated one from the Materials Project"}, "ground_state": {"method": "r²SCAN", "program": "our DFT code", "energy_above_hull_meV_per_atom": 17, "magnetic_order": "none"}, "notes_on_the_results": {"notes": ["Aligned by the mean electrostatic potential, HSE06's valence-band top lies 0.73 eV below r²SCAN's, and its conduction-band bottom 0.38 eV above r²SCAN's, whose gap is 4.39 eV with the supercell's settings. Unless it is said below, a deep level stays put while those edges move, so its depth changes by that edge's shift.", "The formation energies and levels are from single points in our DFT code with r²SCAN, at the same k-point, on the structures that VASP relaxed: the perfect cell's and the defect's at charges of +1, 0 and −1. The elements' energies are our DFT code's too, as the chemical potentials are. The structures, the spins, the orbitals that decide which states count, the changes in the larger supercell and the relaxation that follows a capture are VASP's. So are r²SCAN's own gap and band edges above, and the energy by which the perfect crystal traps a carrier, which therefore compares only roughly with the energies here.", "With r²SCAN, VASP also relaxed the states that are stable or nearly so in a larger supercell, of 192 atoms whose images lie 14.4 Å apart, and corrected them likewise. That changed their energies by −0.01 eV at +1, 0.00 eV at 0 and −0.01 eV at −1. The results include those changes, while the structures, the relaxation that follows a capture and any other state's energy are the first cell's. Counting from the valence-band top, the first cell alone gave (+1/0) at 4.67 eV; (0/−1) at 4.92 eV.", "At a charge of +1, it has 7 O at 1.93 to 2.21 Å, where Zr had 7 O at 2.04 to 2.27 Å. At a charge of 0, with one unpaired electron and 69% of the atoms' spin on one Ta, it has 7 O at 1.98 to 2.25 Å, where Zr had 7 O at 2.04 to 2.27 Å. At a charge of −1, with two unpaired electrons and 69% of the atoms' spin on one Ta, it has 7 O at 2.09 to 2.28 Å, where Zr had 7 O at 2.04 to 2.27 Å.", "Lower forms of this crystal don't count as competing phases. So where a listed phase is only such a form with defects in it, as judged by its atoms' distances to their neighbours, its energy is raised by this crystal's height above that form.", "At a charge of 0 the defect can capture a hole from the valence-band top, which frees 4.68 eV. The atoms then move, by 1.1 amu^½ Å in mass-weighted distance, and give 0.75 eV to phonons, so the emission peaks at 3.92 eV. Of that relaxation, 0.30 eV is the correction for the cell's size, mostly for the ions' polarisation beyond it. The motion and its forces are only those within the cell. By the forces that set off that motion, the phonons' mean energy is 77 meV, and so the Huang–Rhys factor is 9.8. That makes the band 0.57 eV wide at half its height in the cold, and 0.60 eV at 300 K. The two states' parabolas cross 5.1 eV up, which is the classical barrier to capture without light. Any error in HSE06's gap passes into these energies. Stiff modes rule the phonons' mean energy, so the Huang–Rhys factor is a lower bound. The hole is taken from its band's edge, though by this method it first traps itself in this crystal, by 0.52 eV, which would lower the zero-phonon line by as much. In our tests in GaN, this method's emission peaks were 0.15 to 0.9 eV too low.", "O₂ is taken as no richer than at 1000 K and 1 bar, and all else is at 0 K. With the Fermi level less than 3.86 eV above the valence-band top its energy is below zero, so it would form until it had pushed the Fermi level back.", "The charge 0 is stable by only 0.12 eV, which is within this method's error, so it may not be stable at all. Each charge's spin was chosen in PBEsol, at a k-point that splits degenerate levels, so a higher one may be the true one. Only the nearest neighbours are listed, so longer bonds may be left out. HSE06 often makes so wide a gap too narrow, by a few tenths of an eV or, in the widest, by over 2 eV, so levels may lie further from one edge or both than is given, and one just inside the true gap may be missed. The edges' error also passes into the formation energies of charged states, and of those with a shallow or localised carrier.", "The remaining notes are on the crystal's structure and ground state.", "The crystal lies 17 meV per atom above another structure of this formula, a measured one (COD 2300296) in space group P2_1/c."]}, "run_times": {"this_property": ["Our DFT code, r²SCAN single point, 5 runs: from 4 s (12 atoms, 72 k-points) to 2.5 min (96 atoms, 1 k-point, spin-polarised, charged cell) on 4 vCPUs, summing to 6.7 min.", "Our DFT code, HSE06 single point with band energies (12 atoms, 36 k-points, bands at 8 k-points): 55 s on 16 vCPUs (Intel Xeon).", "Our DFT code, r²SCAN single point with band energies (12 atoms, 128 k-points, bands at 4 k-points): 6 s on 4 vCPUs (AMD EPYC).", "Our DFT code, r²SCAN DFPT Γ-point phonons, permittivity and Born charges with their ground state (12 atoms, 72 k-points, further k-points of its own for the field's response): 13 s on 16 vCPUs (AMD EPYC).", "pydefect, finite-size charge corrections, 23 runs: 2 to 3 s each on 4 vCPUs (AMD EPYC), summing to 50 s.", "Its runs, timed or not, include those on the perfect crystal, and any on an element, but not those behind its hull of competing phases."]}}